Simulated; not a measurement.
{"formula": "Ca3MgTe4", "space_group": "P4/mmm", "property": "band gap under pressure", "method": {"name": "r²SCAN+rVV10, from cells of slightly less and more volume with the shape and atoms relaxed, at 0 K", "program": "dft", "known_error": "In our tests of r²SCAN on nine mostly stiff crystals without moments, the gap's dE/d ln V was on average 1.0 eV from the measured one and its dE/dP 7 meV per GPa, though a soft crystal's error per GPa can be many times that."}, "notes": ["The slopes leave out spin–orbit coupling, which can change them.", "The remaining notes are on the crystal's structure and ground state.", "The gap in r²SCAN+rVV10 is typically 20 to 30% too narrow, by our tests.", "With spin–orbit coupling a gap in r²SCAN+rVV10 is usually too narrow, so it needn't be nearer the real one than the gap without."], "structure": {"cell": {"a": 4.432, "c": 12.46}, "sites": [["Ca", "1a", 0, 0, 0], ["Ca", "2h", 0.5, 0.5, 0.2533], ["Mg", "1b", 0, 0, 0.5], ["Te", "1c", 0.5, 0.5, 0], ["Te", "1d", 0.5, 0.5, 0.5], ["Te", "2g", 0, 0, 0.259]], "relaxed_in": "r²SCAN+rVV10", "starting_structure": "a calculated one from the Alexandria database"}, "values": {"gap_slope_with_pressure_meV_per_GPa": null, "gap_slope_with_log_volume_eV": null, "least_direct_gap_slope_with_log_volume_eV": 2.9, "hydrostatic_bulk_modulus_GPa": 43.3}, "ground_state": {"method": "r²SCAN+rVV10", "program": "dft", "energy_above_hull_meV_per_atom": 36, "band_gap_eV": 1.84, "band_gap_with_spin_orbit_eV": 1.57, "magnetic_order": "none"}, "notes_on_the_results": {"notes": ["With 2% less and more volume (steps of 0.02 in ln V), and the shape and atoms relaxed, the pressure changes by +0.90 and −0.83 GPa, which is a bulk modulus of 43.3 GPa. Each 1% of volume changes a by 0.34% and c by 0.32%.", "The r²SCAN+rVV10 gap changes by −59 meV when squeezed and by +44 meV when stretched. Those make no single slope, as the bottom of the conduction bands moves to another k-point when stretched. The squeezed side alone gives a dE/d ln V of 2.96 eV and the stretched side 2.20, and neither counts as a result.", "The least direct gap changes by −59 meV when squeezed and by +57 meV when stretched, so its dE/d ln V is 2.90 eV and its dE/dP is −67.1 meV per GPa."]}, "run_times": {"this_property": ["r²SCAN+rVV10 relaxation in a fixed cell, 5 runs (8 atoms, 144 k-points): from 4 s (2 steps) to 10 s (3 steps) on 16 vCPUs, summing to 35 s.", "r²SCAN+rVV10 single point with band energies, 3 runs (8 atoms, 36 k-points, bands at 30 k-points): 8 to 10 s each on 4 vCPUs (AMD EPYC), summing to 27 s.", "Together these used 11 vCPU-minutes."]}}